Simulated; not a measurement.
{"formula": "CaLaTe2", "space_group": "P6_3/mmc", "property": "plasma frequency and Fermi velocity", "method": {"name": "r²SCAN+rVV10", "program": "The DFT code and BoltzTraP2 26.3.1", "known_error": "In our tests on 28 metals, its plasma frequencies missed the measured ones by 13% in the median and were mostly too high, most of all in the magnets Fe and FeSn, at 1.7 and 2.6 times the measured."}, "notes": ["BoltzTraP2 interpolated the bands from 192 irreducible k-points. The sums over the Fermi surface are at 300 K, without spin–orbit coupling. The plasma frequency is Drude's, unscreened. All electrons are taken to have one mean free path λ, which isn't calculated. Correlations that make electrons heavier are left out.", "These are the figures of the magnetic order that is given, and can change much with that order.", "The remaining notes are on the crystal's structure and ground state.", "r²SCAN+rVV10 can give a metal moments that are too large, or that the real one lacks, and can choose the wrong order."], "caution": "Some of these results are doubtful; see the notes after them.", "structure": {"cell": {"a": 4.413, "c": 15.61}, "sites": [["Ca", "2a", 0, 0, 0], ["La", "2c", "1/3", "2/3", 0.25], ["Te", "4f", "1/3", "2/3", 0.6177]], "relaxed_in": "r²SCAN+rVV10", "starting_structure": "a calculated one from the Alexandria database"}, "values": {"plasma_frequency_eV": 0.67, "rms_fermi_velocity_1e5_m_per_s": 2.25, "resistivity_times_mean_free_path_1e-16_ohm_m2": 257, "lowest_plasma_frequency_eV": 0.66, "highest_plasma_frequency_eV": 0.68, "resistivity_times_mean_free_path_along_best_axis_1e-16_ohm_m2": 232, "resistivity_times_mean_free_path_along_worst_axis_1e-16_ohm_m2": 272}, "ground_state": {"method": "r²SCAN+rVV10", "program": "dft", "energy_above_hull_meV_per_atom": 44, "magnetic_order": "antiferromagnetic"}, "notes_on_the_results": {"notes": ["The plasma frequency is 0.66 eV in the ab plane and 0.68 along c, with a root mean square of 0.67. On their own k-mesh, these sums have 0.11 states per eV and atom at the Fermi level.", "The resistivity times λ is 272 × 10⁻¹⁶ Ω m² in the ab plane and 232 along c, with a harmonic mean of 257.", "In this method it has few carriers, whose number rests on a slight overlap of the bands, so these figures are only rough.", "The remaining notes are on the crystal's structure and ground state.", "The ground state's bands, in r²SCAN+rVV10, touch or overlap only slightly, and that functional can close a real gap."]}, "run_times": {"this_property": ["r²SCAN+rVV10 single point with band energies, 5 runs (8 atoms, 484 k-points, spin-polarised): from 32 s (bands at 32 k-points) to 78 s (bands at 320 k-points) on 16 vCPUs (Intel Xeon), summing to 4.9 min.", "BoltzTraP2, band interpolation and Boltzmann transport, 3 runs (8 atoms, 4 bands): from 2 s (32 irreducible k-points) to 2 s (192 irreducible k-points) on 4 vCPUs (Intel Xeon), summing to 6 s.", "Together these used 79 vCPU-minutes."]}}